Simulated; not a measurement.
{"material": "Pt(111) on LiAlO₂(100) (γ-LiAlO₂ structure)", "family": "metal films on oxides and halides", "design": {"metal": "Pt(111)", "substrate": "LiAlO2(100)"}, "interface": "Pt(111) on LiAlO₂(100) (γ-LiAlO₂ structure)", "metal_structure": "fcc", "model": "A clean film on a clean face, at 0 K. It is strained to a common cell with at least six of its atoms to a layer, and never to a smaller one or a multiple of that, even where the two lattices match, so it usually meets the face at many different sites. The work of adhesion is the work to part them, or twice the metal's surface energy if that is less. The contact angle follows from it by the Young–Dupré equation.", "method": "r²SCAN+rVV10 with PAW, in the DFT code. The learned potential PET-MAD searched for the face's reconstruction and the film's placing, and DFT relaxed the lowest that it found, with the ceramic's lower half held and the film's outer layers rigid. There is no dipole correction. The search had left different reconstructions on the slab's top and its underside, and the film was laid on each. The first is the top's, and the second is the underside's, copied to the top. The work is counted from the more stable interface, which is the second, to the lower of the two bare slabs and of the two free films. The structures, the distances and the work before the sides relax are that interface's. The ceramic's surface energy is that of a slab with the lower of those two reconstructions on both sides, by r²SCAN+rVV10, with its own PAW datasets and a smooth cutoff centred on 540 eV. Each material's crystal, the ceramic's surface energy and the metal's were calculated once beforehand, and aren't among this design's timed runs. The crystals are from the DFT code, and a surface energy whose method isn't given above is from the DFT code.", "check_against_measurements": {"summary": "The work of adhesion was compared with published wetting, mostly read at second hand (Harding 1970, Ogino 1973, Li 1992, Gladkikh 2015, and others). Nearly all is of liquid drops, whose works were divided by 0.78, the median ratio of the liquids' measured tensions to the calculated surface energies. On 46 pairs, changes were 0.73 J/m² off, against 0.84 for predicting none, but changes of substrate alone were no better than predicting none, and Fe, Co and Ni on silica came out about 1 J/m² too low. So the least change is supported only for a change of metal. A single contact angle, fitted to all pairs, does better, at 0.60. Pairs that reacted in the laboratory were left out, though some are allowed here, such as Ti on MgO. The angle was not scored, and the height and the barrier are unchecked. Three pairs that were found later, on Y₂O₃ and BaTiO₃, were missed by 0.4 to 0.6 J/m², and leave those figures nearly as they are. Only 16 of the listed crystals were compared, so the rest are unchecked, as are films of Sb, Bi and compounds.", "properties": {"work of adhesion": {"bar": "missed, with an error in a change of 0.73 J/m² where at most 0.45 was allowed, and 73% of signs right where 80% were needed", "least_change_taken_as_resolved": "0.8 J/m²"}}, "failed": {"a work of adhesion's change between two substrates": "an error in a change of 0.68 J/m², against a bar of 0.45 and 0.60 for predicting no change"}}, "caution": "Some of these results are doubtful; see the notes after them.", "work_of_adhesion_J_per_m2": 1.07, "work_to_part_J_per_m2": 1.07, "work_to_part_before_sides_relax_J_per_m2": 2.18, "work_to_part_by_PET_MAD_J_per_m2": null, "given_back_as_sides_relax_J_per_m2": {"film": 0.11, "ceramic": 1.0}, "contact_angle_degrees": 119, "metal_surface_energy_J_per_m2": 2.1, "ceramic_surface_energy_mean_of_both_faces_J_per_m2": 1.15, "first_layer_above_highest_ceramic_atom_angstrom": 2.14, "first_layer_to_nearest_ceramic_atom": {"Pt–O": {"least_angstrom": 2.08, "mean_angstrom": 2.78, "film_atoms": 14, "film_atoms_near_the_least": 4, "near_means_within_angstrom": 0.35}, "Pt–Al": {"least_angstrom": 2.47, "mean_angstrom": 3.06, "film_atoms": 14, "film_atoms_near_the_least": 3, "near_means_within_angstrom": 0.35}, "Pt–Li": {"least_angstrom": 2.73, "mean_angstrom": 3.14, "film_atoms": 14, "film_atoms_near_the_least": 6, "near_means_within_angstrom": 0.35}}, "in_the_top_angstrom_of_a_cell_of_the_bare_face": "4 O, 2 Li and 2 Al, for the reconstruction under the film", "area_angstrom2": 96.2, "film_principal_strains": [0.0696, -0.0377], "angle_as_laid_between_film_shortest_in_plane_bond_and_face_shortest_repeat_degrees": 27.4, "k_mesh": [5, 2, 1], "electron_barrier_with_HSE06_edges_eV": 3.56, "ceramic_HSE06_gap_on_its_mesh_eV": 6.6, "barrier_range_over_the_middle_atoms_eV": 0.61, "barrier_definition": "The bulk's HSE06 conduction edge, lined up on the electrostatic potential at the slab's middle atoms, less the slab's r²SCAN+rVV10 Fermi level. The range is the span of those atoms' line-ups. That span is between single sites of a thin, relaxed slab, and isn't the mean's error. In 173 test designs the innermost atoms alone moved the mean by at most about 0.25 eV.", "crystals": ["LiAlO₂ is indexed in P41212, with a = 5.143 Å, c = 6.233 Å, as DFT relaxed it. It started from the Crystallography Open Database's entry 4002659, which PET-MAD relaxed first."], "structure_relaxed_by_PET_MAD": {"cell_angstrom": [[5.143, 0.0, 0.0], [0.0, 18.699, 0.0], [0.0, 0.0, 28.431]], "elements": ["O", "O", "O", "Al", "Al", "Al", "Li", "Li", "Li", "O", "O", "O", "O", "O", "O", "Li", "Li", "Li", "Al", "Al", "Al", "O", "O", "O", "O", "O", "O", "Al", "Al", "Al", "Li", "Li", "Li", "O", "O", "O", "O", "O", "O", "Li", "Li", "Li", "Al", "Al", "Al", "O", "O", "O", "O", "O", "O", "Al", "Al", "Al", "Li", "Li", "Li", "O", "O", "O", "O", "O", "O", "Li", "Li", "Li", "Al", "Al", "Al", "O", "O", "O", "O", "O", "O", "Al", "Al", "Al", "Li", "Li", "Li", "O", "O", "O", "O", "O", "O", "Li", "Li", "Li", "Al", "Al", "Al", "O", "O", "O", "Pt", "Pt", "Pt", "Pt", "Pt", "Pt", "Pt", "Pt", "Pt", "Pt", "Pt", "Pt", "Pt", "Pt", "Pt", "Pt", "Pt", "Pt", "Pt", "Pt", "Pt", "Pt", "Pt", "Pt", "Pt", "Pt", "Pt", "Pt", "Pt", "Pt", "Pt", "Pt", "Pt", "Pt", "Pt", "Pt", "Pt", "Pt", "Pt", "Pt", "Pt", "Pt", "Pt", "Pt", "Pt", "Pt", "Pt", "Pt", "Pt", "Pt", "Pt", "Pt", "Pt", "Pt", "Pt", "Pt"], "positions_angstrom": [[3.556, 4.711, 5.5], [3.556, 10.944, 5.5], [3.556, 17.177, 5.5], [1.791, 1.472, 5.856], [1.791, 7.705, 5.856], [1.791, 13.938, 5.856], [1.772, 4.626, 5.553], [1.772, 10.859, 5.553], [1.772, 17.092, 5.553], [3.462, 1.396, 5.662], [3.462, 7.628, 5.662], [3.462, 13.862, 5.662], [0.86, 0.061, 5.994], [0.86, 6.294, 5.994], [0.86, 12.527, 5.994], [4.214, 3.12, 5.992], [4.214, 9.353, 5.992], [4.214, 15.586, 5.992], [4.23, 18.577, 6.153], [4.23, 6.111, 6.153], [4.23, 12.344, 6.153], [1.057, 2.955, 6.252], [1.057, 9.188, 6.252], [1.057, 15.421, 6.252], [4.117, 6.112, 7.959], [4.117, 12.345, 7.959], [4.117, 18.578, 7.959], [0.855, 3.137, 8.02], [0.855, 9.37, 8.02], [0.855, 15.603, 8.02], [0.889, 18.656, 8.099], [0.889, 6.19, 8.099], [0.889, 12.423, 8.099], [4.273, 3.225, 8.186], [4.273, 9.458, 8.186], [4.273, 15.691, 8.186], [1.718, 4.545, 8.563], [1.718, 10.778, 8.563], [1.718, 17.011, 8.563], [3.53, 1.558, 8.671], [3.53, 7.791, 8.671], [3.53, 14.024, 8.671], [3.472, 4.675, 8.729], [3.472, 10.908, 8.729], [3.472, 17.141, 8.729], [1.504, 1.688, 8.777], [1.504, 7.921, 8.777], [1.504, 14.154, 8.777], [3.63, 4.815, 10.486], [3.625, 11.014, 10.482], [3.641, 17.261, 10.496], [1.676, 1.547, 10.551], [1.677, 7.794, 10.545], [1.675, 13.995, 10.547], [1.643, 4.682, 10.646], [1.637, 10.887, 10.609], [1.65, 17.12, 10.714], [3.426, 1.421, 10.723], [3.424, 7.675, 10.706], [3.426, 13.876, 10.699], [0.854, 0.125, 11.138], [0.844, 6.372, 11.109], [0.853, 12.551, 11.108], [4.191, 3.121, 11.21], [4.193, 9.351, 11.233], [4.205, 15.569, 11.245], [4.255, -0.012, 11.32], [4.244, 6.24, 11.293], [4.244, 12.441, 11.276], [1.067, 2.979, 11.36], [1.073, 9.212, 11.392], [1.058, 15.384, 11.406], [4.086, 6.153, 13.052], [4.054, 12.302, 13.02], [4.056, 18.581, 13.08], [0.88, 3.199, 13.115], [0.884, 9.313, 13.156], [0.896, 15.496, 13.188], [0.894, 0.045, 13.44], [0.895, 6.299, 13.228], [0.898, 12.422, 13.206], [4.262, 3.315, 13.206], [4.274, 9.489, 13.265], [4.277, 15.672, 13.288], [1.729, 4.676, 13.556], [1.731, 10.756, 13.742], [1.738, 16.982, 13.612], [3.421, 1.621, 13.699], [3.435, 7.806, 13.758], [3.426, 13.968, 13.724], [3.449, 4.739, 13.864], [3.49, 10.918, 13.933], [3.46, 17.126, 13.876], [1.559, 1.858, 14.022], [1.559, 7.905, 13.937], [1.54, 14.017, 13.93], [4.27, 1.27, 16.288], [1.796, -0.069, 16.317], [4.148, 3.947, 16.165], [1.527, 2.55, 16.036], [4.108, 6.611, 16.168], [1.558, 5.265, 16.107], [4.052, 9.296, 16.17], [1.428, 7.949, 16.021], [4.11, 11.983, 16.121], [1.475, 10.675, 16.034], [4.157, 14.657, 16.251], [1.461, 13.376, 15.963], [4.304, 17.32, 16.216], [1.636, 16.005, 16.258], [0.888, 1.296, 18.486], [3.482, -0.052, 18.512], [0.875, 3.937, 18.382], [3.406, 2.631, 18.464], [0.852, 6.628, 18.378], [3.424, 5.29, 18.456], [0.841, 9.308, 18.364], [3.377, 7.963, 18.441], [0.885, 11.98, 18.32], [3.418, 10.635, 18.448], [0.855, 14.619, 18.453], [3.4, 13.292, 18.453], [0.881, 17.306, 18.508], [3.433, 15.968, 18.49], [2.602, 1.281, 20.665], [0.031, -0.054, 20.665], [2.602, 3.952, 20.665], [0.031, 2.617, 20.665], [2.602, 6.624, 20.665], [0.031, 5.288, 20.665], [2.602, 9.295, 20.665], [0.031, 7.959, 20.665], [2.602, 11.966, 20.665], [0.031, 10.631, 20.665], [2.602, 14.638, 20.665], [0.031, 13.302, 20.665], [2.602, 17.309, 20.665], [0.031, 15.973, 20.665], [4.316, 1.281, 22.931], [1.745, -0.054, 22.931], [4.316, 3.952, 22.931], [1.745, 2.617, 22.931], [4.316, 6.624, 22.931], [1.745, 5.288, 22.931], [4.316, 9.295, 22.931], [1.745, 7.959, 22.931], [4.316, 11.966, 22.931], [1.745, 10.631, 22.931], [4.316, 14.638, 22.931], [1.745, 13.302, 22.931], [4.316, 17.309, 22.931], [1.745, 15.973, 22.931]]}, "structure_relaxed_by_DFT": {"cell_angstrom": [[5.143, 0.0, 0.0], [0.0, 18.699, 0.0], [0.0, 0.0, 28.431]], "elements": ["O", "O", "O", "Al", "Al", "Al", "Li", "Li", "Li", "O", "O", "O", "O", "O", "O", "Li", "Li", "Li", "Al", "Al", "Al", "O", "O", "O", "O", "O", "O", "Al", "Al", "Al", "Li", "Li", "Li", "O", "O", "O", "O", "O", "O", "Li", "Li", "Li", "Al", "Al", "Al", "O", "O", "O", "O", "O", "O", "Al", "Al", "Al", "Li", "Li", "Li", "O", "O", "O", "O", "O", "O", "Li", "Li", "Li", "Al", "Al", "Al", "O", "O", "O", "O", "O", "O", "Al", "Al", "Al", "Li", "Li", "Li", "O", "O", "O", "O", "O", "O", "Li", "Li", "Li", "Al", "Al", "Al", "O", "O", "O", "Pt", "Pt", "Pt", "Pt", "Pt", "Pt", "Pt", "Pt", "Pt", "Pt", "Pt", "Pt", "Pt", "Pt", "Pt", "Pt", "Pt", "Pt", "Pt", "Pt", "Pt", "Pt", "Pt", "Pt", "Pt", "Pt", "Pt", "Pt", "Pt", "Pt", "Pt", "Pt", "Pt", "Pt", "Pt", "Pt", "Pt", "Pt", "Pt", "Pt", "Pt", "Pt", "Pt", "Pt", "Pt", "Pt", "Pt", "Pt", "Pt", "Pt", "Pt", "Pt", "Pt", "Pt", "Pt", "Pt"], "positions_angstrom": [[3.556, 4.711, 5.5], [3.556, 10.944, 5.5], [3.556, 17.177, 5.5], [1.791, 1.472, 5.856], [1.791, 7.705, 5.856], [1.791, 13.938, 5.856], [1.772, 4.626, 5.553], [1.772, 10.859, 5.553], [1.772, 17.092, 5.553], [3.462, 1.396, 5.662], [3.462, 7.628, 5.662], [3.462, 13.862, 5.662], [0.86, 0.061, 5.994], [0.86, 6.294, 5.994], [0.86, 12.527, 5.994], [4.214, 3.12, 5.992], [4.214, 9.353, 5.992], [4.214, 15.586, 5.992], [4.23, 18.577, 6.153], [4.23, 6.111, 6.153], [4.23, 12.344, 6.153], [1.057, 2.955, 6.252], [1.057, 9.188, 6.252], [1.057, 15.421, 6.252], [4.117, 6.112, 7.959], [4.117, 12.345, 7.959], [4.117, 18.578, 7.959], [0.855, 3.137, 8.02], [0.855, 9.37, 8.02], [0.855, 15.603, 8.02], [0.889, 18.656, 8.099], [0.889, 6.19, 8.099], [0.889, 12.423, 8.099], [4.273, 3.225, 8.186], [4.273, 9.458, 8.186], [4.273, 15.691, 8.186], [1.718, 4.545, 8.563], [1.718, 10.778, 8.563], [1.718, 17.011, 8.563], [3.53, 1.558, 8.671], [3.53, 7.791, 8.671], [3.53, 14.024, 8.671], [3.472, 4.675, 8.729], [3.472, 10.908, 8.729], [3.472, 17.141, 8.729], [1.504, 1.688, 8.777], [1.504, 7.921, 8.777], [1.504, 14.154, 8.777], [3.632, 4.817, 10.49], [3.628, 11.009, 10.487], [3.653, 17.261, 10.497], [1.692, 1.556, 10.547], [1.687, 7.798, 10.539], [1.691, 13.992, 10.536], [1.645, 4.69, 10.605], [1.642, 10.887, 10.589], [1.655, 17.123, 10.679], [3.444, 1.424, 10.718], [3.434, 7.679, 10.714], [3.443, 13.875, 10.694], [0.88, 0.138, 11.183], [0.862, 6.375, 11.125], [0.874, 12.55, 11.113], [4.212, 3.128, 11.197], [4.208, 9.354, 11.231], [4.226, 15.566, 11.226], [4.267, -0.012, 11.309], [4.256, 6.241, 11.287], [4.261, 12.438, 11.26], [1.104, 3.0, 11.358], [1.091, 9.219, 11.394], [1.092, 15.388, 11.4], [4.11, 6.15, 13.05], [4.082, 12.298, 13.002], [4.065, 18.562, 13.064], [0.915, 3.209, 13.108], [0.92, 9.321, 13.152], [0.926, 15.473, 13.172], [0.952, 0.039, 13.347], [0.936, 6.308, 13.199], [0.927, 12.409, 13.181], [4.294, 3.317, 13.183], [4.308, 9.49, 13.287], [4.307, 15.652, 13.262], [1.753, 4.682, 13.619], [1.76, 10.754, 13.77], [1.776, 16.935, 13.663], [3.459, 1.617, 13.684], [3.466, 7.802, 13.737], [3.448, 13.956, 13.683], [3.495, 4.731, 13.869], [3.524, 10.932, 13.934], [3.513, 17.104, 13.875], [1.6, 1.861, 13.995], [1.598, 7.911, 13.924], [1.566, 13.993, 13.913], [4.352, 1.271, 16.266], [1.872, -0.074, 16.288], [4.194, 3.947, 16.155], [1.608, 2.534, 16.022], [4.198, 6.606, 16.162], [1.608, 5.25, 16.101], [4.114, 9.286, 16.16], [1.525, 7.937, 16.006], [4.15, 11.965, 16.129], [1.515, 10.658, 16.051], [4.203, 14.645, 16.214], [1.51, 13.375, 15.95], [4.356, 17.318, 16.19], [1.683, 16.008, 16.215], [0.884, 1.282, 18.43], [3.48, -0.057, 18.452], [0.844, 3.923, 18.341], [3.375, 2.622, 18.386], [0.86, 6.619, 18.346], [3.392, 5.284, 18.398], [0.84, 9.306, 18.334], [3.379, 7.958, 18.376], [0.847, 11.999, 18.297], [3.38, 10.636, 18.391], [0.833, 14.639, 18.394], [3.36, 13.299, 18.377], [0.868, 17.306, 18.446], [3.411, 15.973, 18.417], [2.541, 1.284, 20.579], [-0.03, -0.052, 20.579], [2.541, 3.955, 20.579], [-0.03, 2.619, 20.579], [2.541, 6.626, 20.579], [-0.03, 5.29, 20.579], [2.541, 9.297, 20.579], [-0.03, 7.962, 20.579], [2.541, 11.969, 20.579], [-0.03, 10.633, 20.579], [2.541, 14.64, 20.579], [-0.03, 13.304, 20.579], [2.541, 17.311, 20.579], [-0.03, 15.976, 20.579], [4.255, 1.284, 22.845], [1.684, -0.052, 22.845], [4.255, 3.955, 22.845], [1.684, 2.619, 22.845], [4.255, 6.626, 22.845], [1.684, 5.29, 22.845], [4.255, 9.297, 22.845], [1.684, 7.962, 22.845], [4.255, 11.969, 22.845], [1.684, 10.633, 22.845], [4.255, 14.64, 22.845], [1.684, 13.304, 22.845], [4.255, 17.311, 22.845], [1.684, 15.976, 22.845]]}, "notes_on_the_results": {"warnings": ["The ceramic's top, from which the height is taken, is at its highest O, and 0.27 Å above the bare face's. Of the atoms in its outer 1 Å, 4 of 12 O have risen by 0.19 to 0.27 Å, 3 of 6 Al have risen by 0.51 to 0.58 Å and 1 of 6 Li has sunk by 0.10 Å. The rest have kept their heights within 0.1 Å.", "The film lies on a reconstruction that, when bare, is 0.44 J/m² above the other. The work to part assumes that the face has time to rebuild as it's bared, and would be 1.51 J/m² if it hadn't. A film that is laid cold may stay on the lower reconstruction, where it takes 0.76 J/m² to part.", "The face's reconstructions come from short searches, so the film or the bare face may prefer yet another."], "why_null": "work_to_part_by_PET_MAD_J_per_m2 wasn't calculated for the slabs that give the work to part."}, "run_times": ["search of a film's placings with PET-MAD (152 atoms): 98 s on 16 vCPUs (AMD EPYC).", "r²SCAN+rVV10 relaxation of a slab, 5 runs (56 to 152 atoms): 89 to 370 s each on 16 vCPUs (AMD EPYC).", "r²SCAN+rVV10 single point of a bare slab, 2 runs (96 atoms): 85 to 86 s each on 16 vCPUs (Intel Xeon).", "r²SCAN+rVV10 single point of a bare film in the DFT code, 2 runs (56 atoms): 152 to 158 s each on 16 vCPUs (Intel Xeon).", "r²SCAN+rVV10 single point of a joined cell, 2 runs (152 atoms): 231 to 262 s each on 16 vCPUs (Intel Xeon).", "r²SCAN+rVV10 single point of a crystal (16 atoms): 4 s on 16 vCPUs (AMD EPYC).", "HSE06 single point of a crystal (16 atoms): 24 s on 16 vCPUs (Intel Xeon).", "search of a film's placings with PET-MAD (152 atoms): 97 s on 16 vCPUs (Intel Xeon).", "r²SCAN+rVV10 relaxation of a joined cell (152 atoms): 238 s on 16 vCPUs (AMD EPYC).", "r²SCAN+rVV10 relaxation of a bare slab, 2 runs (96 atoms): 84 to 359 s each on 16 vCPUs (AMD EPYC, Intel Xeon).", "r²SCAN+rVV10 relaxation of a bare film in the DFT code, 2 runs (56 atoms): 598 to 1,673 s each on 16 vCPUs (Intel Xeon)."]}